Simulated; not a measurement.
{"formula": "Sc4NiPd2Zn", "space_group": "R-3m", "property": "electric field gradients and quadrupole couplings", "method": {"name": "r²SCAN", "program": "our DFT code", "known_error": "In our tests on 74 crystals, 83 quadrupole couplings of various elements lay typically 10% from the measured ones, and within 25% four times in five, though small ones can be far off."}, "notes": ["The gradients are for atoms at rest. Vzz is the tensor's principal value of largest size. A coupling is the size of eQVzz/h, for the isotope's tabulated quadrupole moment Q (Stone, IAEA, INDC(NDS)-0833, 2021). A site's number counts its element's sites in the structure's order.", "The gradient at Pd is what is left of large parts that cancel. In our repeats of gradients over 0.3 × 10²¹ V/m² that passed our other checks, our DFT code's and VASP's sizes differed by over a quarter at 3 of 36 sites of Pd and 12 of 55 of Pt.", "The gradient at Ni is less sure than the known error says. In our repeats of gradients over 0.3 × 10²¹ V/m² that passed our other checks, our DFT code's and VASP's sizes differed by over a quarter at 17 of 48 sites of Ni and 12 of 44 of Ir, against 4% of all others."], "caution": "Some of these results are doubtful; see the notes after them.", "values": {"sites": {"Sc1": {"Vzz_1e21_V_per_m2": -0.24, "asymmetry": 0.0, "Vzz_axis": "along c (along its bonds to Ni and Pd)", "isotope": "45Sc", "quadrupole_coupling_size_MHz": 1.3, "highest_NQR_line_MHz": 0.278}, "Sc2": {"Vzz_1e21_V_per_m2": 0.25, "asymmetry": 0.0, "Vzz_axis": "along c (along its bonds to Pd and Zn)", "isotope": "45Sc", "quadrupole_coupling_size_MHz": 1.35, "highest_NQR_line_MHz": 0.289}, "Ni": {"Vzz_1e21_V_per_m2": 0.75, "asymmetry": 0.0, "isotope": "61Ni", "quadrupole_coupling_size_MHz": 2.94, "highest_NQR_line_MHz": 1.47}, "Pd": {"Vzz_1e21_V_per_m2": 0.19, "asymmetry": 0.0, "isotope": "105Pd", "quadrupole_coupling_size_MHz": 3.02, "highest_NQR_line_MHz": 0.906}, "Zn": {"Vzz_1e21_V_per_m2": -0.92, "asymmetry": 0.0, "isotope": "67Zn", "quadrupole_coupling_size_MHz": 2.72, "highest_NQR_line_MHz": 0.816}}}, "structure": {"cell": {"a": 4.627, "c": 22.635}, "sites": [["Sc", "6c", 0, 0, 0.1207], ["Sc", "6c", 0, 0, 0.3713], ["Ni", "3a", 0, 0, 0], ["Pd", "6c", 0, 0, 0.2477], ["Zn", "3b", 0, 0, 0.5]], "relaxed_in": "r²SCAN", "starting_structure": "a calculated one from the Alexandria database"}, "ground_state": {"method": "r²SCAN", "program": "our DFT code", "energy_above_hull_meV_per_atom": 20, "magnetic_order": "none"}, "notes_on_the_results": {"notes": ["At Ni, Pd and Zn, a coarser mesh of k-points may change the gradient by up to a quarter, or by 0.04 × 10²¹ V/m² where it is small."]}, "run_times": {"this_property": ["Our DFT code, r²SCAN single point with electric field gradients (8 atoms, 2,916 k-points): 19 s on 16 vCPUs (AMD EPYC).", "Our DFT code, r²SCAN single point with electric field gradients (8 atoms, 1,372 k-points): 25 s on 4 vCPUs (AMD EPYC).", "Together these used 6.7 vCPU-minutes."]}}